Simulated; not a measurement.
{"formula": "FeGeF4", "space_group": "Pmn2_1", "property": "electric field gradients and quadrupole couplings", "method": {"name": "r²SCAN+U (U = 2.5 eV on Fe)", "program": "dft", "known_error": "In our tests on 74 crystals, none a known magnet or with a U, 83 quadrupole couplings lay typically 10% from the measured ones, but small ones can be far off, and in four salts with nearly degenerate d orbitals Fe's Mössbauer splittings were mostly 1.6 to 3 times too large."}, "notes": ["The gradients are for atoms at rest. Vzz is the tensor's principal value of largest size. A coupling is the size of eQVzz/h, for the isotope's tabulated quadrupole moment Q (Stone, IAEA, INDC(NDS)-0833, 2021). A site's number counts its element's sites in the structure's order.", "The gradients are those of the magnetic state, whose order, uneven filling of the orbitals or slight distortion can give a site a gradient or an asymmetry that the structure's symmetry forbids. Where it makes a site's atoms differ, the largest is given. An NQR line leaves out the hyperfine field of that order, which would split it.", "The remaining notes are on the crystal's structure and ground state.", "In our tests on five chlorides and bromides, the gap in r²SCAN with a U was up to 1.5 eV too narrow. We have tested no fluoride, whose gap may be several eV too narrow.", "r²SCAN+U can choose the wrong magnetic order, or give one to a crystal that really has none."], "caution": "Some of these results are doubtful; see the notes after them.", "structure": {"cell": {"a": 5.884, "b": 5.479, "c": 5.377}, "sites": [["Fe", "2a", 0, 0.0397, 0], ["Ge", "2a", 0, 0.5914, 0.425], ["F", "2a", 0, 0.3805, 0.0839], ["F", "2a", 0, 0.8063, 0.7304], ["F", "4b", 0.2058, 0.8223, 0.2617]], "relaxed_in": "r²SCAN+U (U = 2.5 eV on Fe)", "starting_structure": "a calculated one from the Alexandria database"}, "values": {"sites": {"Fe": {"Vzz_1e21_V_per_m2": 12.7, "asymmetry": 0.07}, "Ge": {"Vzz_1e21_V_per_m2": -12.6, "asymmetry": 0.42, "Vzz_axis": "at 39° to its shortest bond (to F)", "isotope": "73Ge", "quadrupole_coupling_size_MHz": 59.9, "highest_NQR_line_MHz": 9.84}, "F1": {"Vzz_1e21_V_per_m2": 7.45, "asymmetry": 0.08}, "F2": {"Vzz_1e21_V_per_m2": 10.6, "asymmetry": 0.21}, "F3": {"Vzz_1e21_V_per_m2": 7.66, "asymmetry": 0.93}}}, "ground_state": {"method": "r²SCAN+U", "program": "dft", "energy_above_hull_meV_per_atom": 142, "magnetic_order": "antiferromagnetic"}, "notes_on_the_results": {"notes": ["By Löwdin's projections, Ge's p orbital along the axis of Vzz holds 0.52 electrons, and the two across it 0.33 each on average. These counts move charge from anions to cations, so they compare only between sites with like neighbours, and to about 0.03 electron. In our tests an imbalance of under 0.2 electron followed the gradient poorly.", "Where the asymmetry is near 1, Vzz's sign and axis say little.", "The remaining notes are on the crystal's structure and ground state.", "Another structure of this formula, one from Alexandria in space group C2/c, lies 18 meV per atom below the crystal.", "The electrons with a U may settle in several states, and this is the lowest that a search found in this cell."]}, "run_times": {"this_property": ["r²SCAN+U single point with electric field gradients (12 atoms, 240 k-points, spin-polarised): 34 s on 16 vCPUs (AMD EPYC).", "r²SCAN+U single point (12 atoms, 240 k-points, spin-polarised): 38 s on 16 vCPUs (AMD EPYC).", "Together these used 19 vCPU-minutes."]}}